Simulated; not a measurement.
{"formula": "AgScS2", "space_group": "P-3m1", "property": "point defect", "of": {"defect": "Ag on Sc's site"}, "method": {"name": "r²SCAN supercell at one k-point, searched from several starting structures in PBEsol, corrected for its size, and set against HSE06's band edges", "program": "VASP 6.6.1, with our DFT code for the band edges and the permittivity, and pydefect 0.10.1 for the correction"}, "notes": ["Charges from +2 to −4 were calculated, in a supercell of 48 atoms whose images lie 9.8 Å apart. There, at one mean-value k-point, away from Γ, VASP relaxed 25 defect structures with PBEsol, and then, with r²SCAN, the best at each charge that the defect held. A relaxation stops, often at its first step in the second functional, once it is predicted to gain under 4 meV more in the first or 8 meV in the second, and that gain is counted. One that runs out of steps may have up to 50 meV left. The size correction (after Kumagai and Oba) uses a static permittivity of 15 to 30 by axis.", "Where Ag has a partly filled d or f shell, its levels are less sure, since r²SCAN misplaces such a shell.", "Each charge's spin was chosen at a k-point that splits degenerate levels, and in PBEsol unless another came close there, so a higher one may be the true one. Only the nearest neighbours are listed, so longer bonds may be left out.", "The remaining notes are on the crystal's structure and ground state.", "r²SCAN puts Cu's and Ag's filled d levels too high, so such a compound's gap is typically 0.6 to 1.1 eV too narrow, and can close."], "caution": "Some of these results are doubtful; see the notes after them.", "values": {"host_band_gap_eV": 1.94, "stable_charges": [0, -1, -2], "further_charges_may_be_stable": true, "transition_levels": [{"charges": "0/-1", "above_valence_band_eV": null, "below_conduction_band_eV": null}, {"charges": "-1/-2", "above_valence_band_eV": 0.79, "below_conduction_band_eV": 1.14}], "formation_energy_with_fermi_level_at_valence_band_top_eV": {"0": 1.52, "-1": 1.64, "-2": 2.43}, "formation_energy_with_fermi_level_in_mid_gap_eV": 0.49, "growth_for_these_energies": {"favours_the_defect": "most", "chemical_potentials_from_elements_at_0_K_eV": {"Ag": -0.17, "Sc": -5.46}, "in_equilibrium_with": ["solid Ag₂S from the Materials Project", "solid AgS₂ (structure by analogy)"]}, "opposite_growth": {"chemical_potentials_from_elements_at_0_K_eV": {"Ag": 0.0, "Sc": -4.88}, "in_equilibrium_with": ["elemental Ag", "solid Sc₂S₃ from the Materials Project"], "adds_to_formation_energy_eV": 0.4}, "unpaired_electrons": {"0": 2, "-1": 1, "-2": 0}, "capture_of_a_carrier": {"charge_before": -1, "captures": "electron", "zero_phonon_line_eV": 1.14, "relaxation_energy_eV": 0.26, "mean_phonon_energy_meV": 29, "huang_rhys_factor": null, "classical_barrier_to_nonradiative_capture_eV": 0.77, "emission_peak_if_radiative_eV": 0.89, "emission_width_at_300_K_eV": 0.28}}, "structure": {"cell": {"a": 3.718, "c": 6.434}, "sites": [["Ag", "1a", 0, 0, 0], ["Sc", "1b", 0, 0, 0.5], ["S", "2d", "1/3", "2/3", 0.2739]], "relaxed_in": "r²SCAN", "starting_structure": "a calculated one from the Open Quantum Materials Database"}, "ground_state": {"method": "r²SCAN", "program": "our DFT code", "energy_above_hull_meV_per_atom": 0, "magnetic_order": "none"}, "notes_on_the_results": {"notes": ["Aligned by the mean electrostatic potential, HSE06's valence-band top lies 0.39 eV below r²SCAN's, and its conduction-band bottom 0.26 eV above r²SCAN's, whose gap is 1.29 eV with the supercell's settings. Unless it is said below, a deep level stays put while those edges move, so its depth changes by that edge's shift.", "At a charge of 0 the hole has a wide orbital made of the band's own states, so that hole's energy is counted from the valence-band top, and moves with it from r²SCAN to HSE06. It isn't clear whether one of its orbitals shifts with a band edge from r²SCAN to HSE06, which leaves its donor level and its acceptor level unsettled.", "At a charge of −2, it has 6 S at 2.59 to 2.98 Å and 2 Ag at 2.98 to 3.16 Å, where Sc had 6 S at 2.59 Å and 1 Ag at 3.22 Å, and lies 0.4 Å off the site. At a charge of −1, with one unpaired electron and 63% of the atoms' spin on one Ag and four S, it has 6 S at 2.65 to 2.78 Å and 2 Ag at 3.10 Å, where Sc had 6 S at 2.59 Å and 2 Ag at 3.22 Å. At a charge of 0, with two unpaired electrons and 62% of the atoms' spin on one Ag and six S, it has 6 S at 2.66 to 2.69 Å and 2 Ag at 3.12 Å, where Sc had 6 S at 2.59 Å and 2 Ag at 3.22 Å.", "At a charge of −1 the defect can capture an electron from the conduction-band bottom, which frees 1.14 eV. The atoms then move, by 6.2 amu^½ Å in mass-weighted distance, and give 0.26 eV to phonons, so the emission peaks at 0.89 eV. Of that relaxation, 0.16 eV is the correction for the cell's size, mostly for the ions' polarisation beyond it. The motion and its forces are only those within the cell. By the forces that set off that motion, the phonons' mean energy is 29 meV, and so the Huang–Rhys factor is 8.7. That makes the band 0.20 eV wide at half its height in the cold, and 0.28 eV at 300 K. The two states' parabolas cross 0.77 eV up, which is the classical barrier to capture without light. Any error in HSE06's gap passes into these energies. Stiff modes rule the phonons' mean energy, and far softer ones the atoms' motion, so that Huang–Rhys factor can't be trusted. This isn't the light of a transition within Ag's own d or f shells, which wasn't calculated. In our tests in GaN, this method's emission peaks were 0.15 to 0.9 eV too low.", "These numbers aren't settled, and are only for information. Counted from the valence-band top, the runs put the level (0/−1) at 0.12 eV.", "With the Fermi level at the valence-band top, the formation energy is 1.56 eV at a charge of +2 and 1.62 eV at +1. By these runs those charges are never stable, and in a larger cell the defect may not keep them.", "With the Fermi level less than 0.72 eV below the conduction-band bottom its energy is below zero, so it would form until it had pushed the Fermi level back.", "Another form of this crystal is 4 meV per atom lower, so this one may be unstable to a distortion that this supercell can't hold."], "on_the_method": {"known_error": "This sort of defect wasn't checked systematically, but donors' levels deeper than 0.1 eV were 0.4 eV from measured ones on average, and anion vacancies' 0.6 eV; formation energies were 0.5 eV off for Schottky and Frenkel pairs, nearly all in halides, and a like calculation of neutral oxygen vacancies was 0.8 eV off."}}, "run_times": {"this_property": ["Our DFT code, r²SCAN single point (4 atoms, 144 k-points): 7 s on 4 vCPUs (Intel Xeon).", "Our DFT code, HSE06 single point with band energies (4 atoms, 243 k-points, bands at 3 k-points): 30 s on 16 vCPUs (Intel Xeon).", "Our DFT code, r²SCAN single point with band energies (4 atoms, 288 k-points, bands at 4 k-points): 8 s on 4 vCPUs (Intel Xeon).", "Our DFT code, r²SCAN DFPT Γ-point phonons, permittivity and Born charges with their ground state (4 atoms, 243 k-points, further k-points of its own for the field's response): 41 s on 4 vCPUs (AMD EPYC).", "Our DFT code, r²SCAN DFPT Γ-point phonons with their ground state (4 atoms, 972 k-points): 13 s on 16 vCPUs (AMD EPYC).", "pydefect, finite-size charge corrections, 37 runs: 2 to 3 s each on 4 vCPUs, summing to 76 s.", "Its runs, timed or not, include those on the perfect crystal, and any on an element, but not those behind its hull of competing phases."]}}